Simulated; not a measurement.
{"material": "ZrO2, as a (101) film at +1% biaxial strain", "wanted": "its permittivity, stiffness and piezoelectric constants", "series": ["ZrO2, in a cell of 32 formula units, as a film at +1% strain: the film's plane changes", "Fluorite oxides, in a cell of 32 formula units, as a (101) film at +1% strain: the host changes", "ZrO2, in a cell of 32 formula units, as a (101) film: the strain changes"], "method": "Plane-wave PAW DFT in our DFT code, at 0 K, in a neutral periodic cell of 32 formula units, Zr32O64, with a smooth cutoff centred at 570 eV (510 in HSE06). Structures were searched with the learned potential PET-MAD, and relaxed on the forces of r²SCAN+rVV10. The film is a bulk cell with no surfaces, whose plane is held at this strain from the same composition's stress-free polar phase (positive is tensile). It can stretch and shear out of that plane. The other phases are clamped to that plane, each in the lowest of the orientations that fit it best. One that wasn't found may last in an orientation that fits less well. Values in r²SCAN, PBEsol and LDA are each relaxed again in that functional, on its own lattice. Gaps are between the last filled and the first empty level on four k-points that include Γ, after a search for lower electronic states, and HSE06's are on the r²SCAN+rVV10 structures. Optical permittivities and Born charges are by perturbation theory, on k-points that our DFT code refines. The ions' harmonic response, the stiffness and the Berry phases are by finite differences on the k-point (¼, ¼, ¼).", "definitions": "Permittivities are relative and at fixed strain, stiffnesses are at fixed field, and piezoelectric constants are the proper ones. All are those of one domain, with no part from moving walls, hopping defects or a change of phase. Axes 1, 2 and 3 are x, y and z, which lie along or near each cell's a, b and c. In the polar phase a is the long axis, and c points along the polarisation as counted from the fluorite structure. The tetragonal phase has a cell like the fluorite's, and its fourfold axis is that of its largest shift, which is usually a. d33f is along the normal of the film, with the plane across it clamped. A mean is a third of the trace. Stiffnesses are the slopes of the stress in the strained state, and C13 is that of σ3. The effective polar frequency is that at which one vibration with all the Born charges' strength would give the ions' part of the permittivity. The shifts are means along axis 3, for a field or a strain along it, and linearity is tested only there. Coordinations are Hoppe's effective ones.", "known_errors": ["Mean errors of r²SCAN+rVV10 against measurements at room temperature, with marks that were set beforehand: monoclinic and polar fluorites' static permittivity, 17% on 4 values (mark 25%); bulk yttria-stabilised zirconia's static permittivity, 21% on 4 values (mark 20%) and 44% on 1 change with doping, which misses; doped tetragonal and cubic films' static permittivity, 41% on 6 values (mark 25%), which misses; yttria-stabilised zirconia's optical permittivity, 9% on 1 value (mark 10%).", "For HfO2 and its alloys alone, the sizes were off by these amounts: static permittivity −31 to +145% (8 values).", "For ZrO2 and its alloys alone, the sizes were off by these amounts: static permittivity −11 to +27% (6 values); optical permittivity +9% (1 value).", "Laboratories differ by up to about half on these permittivities. Stiffnesses, piezoelectric constants, strained films and uncompensated vacancies weren't checked against measurements.", "Against denser k-meshes, in one or two doped cells, the semilocal permittivities, stiffnesses and e33 moved by 0.2% at most, and the shears' e by under 2%, but the one k-point splits tetragonal HfO2's two equal principal values by up to 6%.", "In 16 polar cells VASP, along our DFT code's patterns of shifts, differed on average by 2.9% in the ions' part of ε33, 3.7% in e33 and 0.6% in C33.", "In 3 doped hafnias, the standard deviation between two or three quasi-random arrangements was 0 to 2% in the monoclinic phase's mean static permittivity, 1 to 5% in the polar one's, 18 to 39% in the tetragonal one's and 7 to 43% in e33.", "In 5 doped zirconias, the standard deviation between two or three quasi-random arrangements was 0 to 1% in the monoclinic phase's mean static permittivity, 1 to 10% in the polar one's, 2 to 7% in the tetragonal one's and 3 to 32% in e33."], "phases": {"polar orthorhombic (Pca2₁)": {"mean_static_permittivity": {"r²SCAN+rVV10": 26.1, "r²SCAN": 27.1, "PBEsol": 27.5, "LDA": 25.5}, "static_permittivity_normal_to_the_film": {"r²SCAN+rVV10": 24.4, "r²SCAN": 25.2, "PBEsol": 25.4, "LDA": 23.8}, "static_permittivity_11_22_33": {"r²SCAN+rVV10": [21.8, 28.8, 27.7], "r²SCAN": [22.2, 30.2, 28.7], "PBEsol": [23.1, 31.0, 28.5], "LDA": [21.7, 28.5, 26.4]}, "mean_optical_permittivity": {"r²SCAN+rVV10": 5.06, "r²SCAN": 5.04, "PBEsol": 5.52, "LDA": 5.5}, "e33_C_per_m2": {"r²SCAN+rVV10": -1.6, "r²SCAN": -1.46, "PBEsol": -1.5, "LDA": -1.67}, "e31_C_per_m2": {"r²SCAN+rVV10": -1.94, "r²SCAN": -2.26, "PBEsol": -1.81, "LDA": -1.38}, "e32_C_per_m2": {"r²SCAN+rVV10": -1.83, "r²SCAN": -1.86, "PBEsol": -1.73, "LDA": -1.61}, "e15_C_per_m2": {"r²SCAN+rVV10": -0.28, "r²SCAN": -0.34, "PBEsol": -0.29, "LDA": -0.2}, "e24_C_per_m2": {"r²SCAN+rVV10": 0.76, "r²SCAN": 0.76, "PBEsol": 0.81, "LDA": 0.81}, "d33f_pm_per_V": {"r²SCAN+rVV10": -3.46, "r²SCAN": -3.8, "PBEsol": -3.34, "LDA": -2.81}, "C11_C22_C33_GPa": {"r²SCAN+rVV10": [351, 390, 374], "r²SCAN": [325, 388, 378], "PBEsol": [342, 377, 363], "LDA": [383, 397, 374]}, "C23_C13_C12_GPa": {"r²SCAN+rVV10": [123, 101, 129], "r²SCAN": [122, 92, 117], "PBEsol": [122, 103, 129], "LDA": [130, 120, 150]}, "C44_C55_C66_GPa": {"r²SCAN+rVV10": [84, 83, 119], "r²SCAN": [82, 76, 113], "PBEsol": [78, 78, 113], "LDA": [83, 87, 124]}, "gap_eV": {"r²SCAN+rVV10": 4.4, "r²SCAN": 4.41, "PBEsol": 3.88, "LDA": 3.89, "HSE06": 5.52}, "lattice_constants_A": {"r²SCAN+rVV10": [5.275, 5.111, 5.087], "r²SCAN": [5.291, 5.123, 5.1], "PBEsol": [5.259, 5.101, 5.074], "LDA": [5.215, 5.066, 5.035]}, "what_explains_them_in_r²SCAN+rVV10": {"angles_deg": [90.0, 91.1, 90.0], "volume_per_cation_site_A3": 34.28, "density_g_per_cm3": 5.969, "by_element": {"Zr": {"coordination": 6.7, "bond_A": 2.153, "bader_charge_e": 2.69, "mean_born_charge_e": 5.38, "shift_against_O_pm_per_MV_per_cm": 0.92, "shift_against_O_pm_per_percent_of_strain": -1.18}, "O": {"coordination": 3.4, "bond_A": 2.152, "bader_charge_e": -1.35, "mean_born_charge_e": -2.69}}, "mean_stress_in_the_plane_GPa": 3.5, "anions'_mean_polar_shift_A": 0.278, "effective_polar_frequency_per_cm": 297, "ions'_part_of_the_permittivity_33": {"linear": 22.7, "between fields of ±1 MV/cm": 22.7}, "with_the_ions_clamped": {"e33_C_per_m2": 0.66, "C33_GPa": 418}, "ions'_part_of_e33_C_per_m2": {"linear": -2.26, "between strains of ±0.5%": -2.26}}}, "tetragonal (P4₂/nmc)": {"orientation": "It has its fourfold axis at about 45° to the film's normal.", "mean_static_permittivity": {"r²SCAN+rVV10": 50.3, "r²SCAN": 56.6, "PBEsol": 53.2, "LDA": 42.7}, "static_permittivity_normal_to_the_film": {"r²SCAN+rVV10": 40.9, "r²SCAN": 45.8, "PBEsol": 43.0, "LDA": 34.9}, "static_permittivity's_principal_values": {"r²SCAN+rVV10": [17.9, 65.3, 67.7], "r²SCAN": [17.7, 74.5, 77.6], "PBEsol": [19.1, 68.7, 71.9], "LDA": [19.7, 53.0, 55.5]}, "mean_optical_permittivity": {"r²SCAN+rVV10": 5.09, "r²SCAN": 5.06, "PBEsol": 5.57, "LDA": 5.58}, "gap_eV": {"r²SCAN+rVV10": 4.56, "r²SCAN": 4.56, "PBEsol": 3.97, "LDA": 3.95, "HSE06": 5.68}, "lattice_constants_A": {"r²SCAN+rVV10": [5.219, 5.111, 5.084], "r²SCAN": [5.24, 5.123, 5.093], "PBEsol": [5.196, 5.101, 5.072], "LDA": [5.133, 5.066, 5.038]}, "share_of_Hf_and_Zr_with_eight_bonds_of_those_that_vacancies_allow": {"r²SCAN+rVV10": 1.0, "r²SCAN": 1.0, "PBEsol": 1.0, "LDA": 1.0}, "what_explains_them_in_r²SCAN+rVV10": {"angles_deg": [90.0, 91.7, 90.0], "volume_per_cation_site_A3": 33.89, "density_g_per_cm3": 6.037, "by_element": {"Zr": {"coordination": 6.5, "bond_A": 2.154, "bader_charge_e": 2.7, "mean_born_charge_e": 5.43, "shift_against_O_pm_per_MV_per_cm": 2.51}, "O": {"coordination": 3.3, "bond_A": 2.154, "bader_charge_e": -1.35, "mean_born_charge_e": -2.72}}, "mean_stress_in_the_plane_GPa": 2.3, "anions'_mean_tetragonal_shift_along_a_b_c_A": [0.28, 0.0, 0.0], "effective_polar_frequency_per_cm": 205, "ions'_part_of_the_permittivity_33": {"linear": 62.3, "between fields of ±1 MV/cm": 62.1}}}, "monoclinic (P2₁/c)": {"orientation": "It has its long axis (when stress-free) in the film's plane and its twofold axis at about 45° to the film's normal.", "mean_static_permittivity": {"r²SCAN+rVV10": 23.5, "r²SCAN": 23.6, "PBEsol": 24.0, "LDA": 22.6}, "static_permittivity_normal_to_the_film": {"r²SCAN+rVV10": 23.3, "r²SCAN": 24.0, "PBEsol": 24.6, "LDA": 22.9}, "static_permittivity's_principal_values": {"r²SCAN+rVV10": [20.2, 23.2, 26.9], "r²SCAN": [19.7, 23.9, 27.2], "PBEsol": [19.9, 24.5, 27.4], "LDA": [19.4, 22.8, 25.5]}, "mean_optical_permittivity": {"r²SCAN+rVV10": 5.06, "r²SCAN": 5.03, "PBEsol": 5.5, "LDA": 5.49}, "gap_eV": {"r²SCAN+rVV10": 4.46, "r²SCAN": 4.46, "PBEsol": 3.91, "LDA": 3.91, "HSE06": 5.55}, "lattice_constants_A": {"r²SCAN+rVV10": [5.048, 5.111, 5.326], "r²SCAN": [5.069, 5.123, 5.337], "PBEsol": [5.039, 5.101, 5.317], "LDA": [4.995, 5.066, 5.279]}, "what_explains_them_in_r²SCAN+rVV10": {"angles_deg": [93.5, 90.9, 93.7], "volume_per_cation_site_A3": 34.21, "density_g_per_cm3": 5.981, "by_element": {"Zr": {"coordination": 6.5, "bond_A": 2.141, "bader_charge_e": 2.68, "mean_born_charge_e": 5.33, "shift_against_O_pm_per_MV_per_cm": 0.61}, "O": {"coordination": 3.3, "bond_A": 2.138, "bader_charge_e": -1.34, "mean_born_charge_e": -2.67}}, "mean_stress_in_the_plane_GPa": 0.9, "effective_polar_frequency_per_cm": 319, "ions'_part_of_the_permittivity_33": {"linear": 18.3, "between fields of ±1 MV/cm": 18.3}}}}, "changes": {"from": "ZrO2, as a (101) film at 0% biaxial strain", "the polar phase's static permittivity normal to the film": {"r²SCAN+rVV10": 0.3, "r²SCAN": 0.4, "PBEsol": 0.3, "LDA": 0.3, "methods_agree_on_the_sign": "yes"}, "the polar phase's e33, in C/m²": {"r²SCAN+rVV10": 0.06, "r²SCAN": 0.03, "PBEsol": 0.06, "LDA": 0.11, "methods_agree_on_the_sign": "yes"}, "the polar phase's d33 with its plane clamped, in pm/V": {"r²SCAN+rVV10": 0.68, "r²SCAN": 0.74, "PBEsol": 0.7, "LDA": 0.68, "methods_agree_on_the_sign": "yes"}, "the tetragonal phase's static permittivity normal to the film, with its fourfold axis at about 45° to the film's normal": {"r²SCAN+rVV10": 0.3, "r²SCAN": -0.6, "PBEsol": 0.0, "LDA": 0.1, "methods_agree_on_the_sign": "too close to tell"}}, "r²SCAN+rVV10_structure_of_the_polar_phase": {"cell_A": [[10.549, -0.001, -0.094], [0.0, 10.223, 0.0], [-0.098, -0.001, 10.173]], "fractional_positions": {"Zr": "0.9850 0.9914 0.0003; 0.9850 0.9914 0.5003; 0.0150 0.7574 0.7497; 0.0150 0.7574 0.2497; 0.9850 0.4914 0.0003; 0.9850 0.4914 0.5003; 0.0150 0.2574 0.7497; 0.0150 0.2574 0.2497; 0.7650 0.9927 0.7497; 0.7650 0.9927 0.2497; 0.7350 0.7586 0.0003; 0.7350 0.7586 0.5003; 0.7650 0.4927 0.7497; 0.7650 0.4927 0.2497; 0.7350 0.2586 0.0003; 0.7350 0.2586 0.5003; 0.4850 0.9914 0.0003; 0.4850 0.9914 0.5003; 0.5150 0.7574 0.7497; 0.5150 0.7574 0.2497; 0.4850 0.4914 0.0003; 0.4850 0.4914 0.5003; 0.5150 0.2574 0.7497; 0.5150 0.2574 0.2497; 0.2650 0.9927 0.7497; 0.2650 0.9927 0.2497; 0.2350 0.7586 0.0003; 0.2350 0.7586 0.5003; 0.2650 0.4927 0.7497; 0.2650 0.4927 0.2497; 0.2350 0.2586 0.0003; 0.2350 0.2586 0.5003", "O": "0.8642 0.8572 0.8741; 0.8848 0.8574 0.6241; 0.8642 0.8572 0.3741; 0.8848 0.8574 0.1241; 0.9334 0.5913 0.8214; 0.8178 0.5912 0.5711; 0.9334 0.5913 0.3214; 0.8178 0.5912 0.0711; 0.8642 0.3572 0.8741; 0.8848 0.3574 0.6241; 0.8642 0.3572 0.3741; 0.8848 0.3574 0.1241; 0.9334 0.0914 0.8214; 0.8178 0.0912 0.5711; 0.9334 0.0914 0.3214; 0.8178 0.0912 0.0711; 0.6142 0.8928 0.8741; 0.6348 0.8926 0.6242; 0.6142 0.8928 0.3741; 0.6348 0.8926 0.1242; 0.6833 0.6586 0.8212; 0.5677 0.6588 0.5711; 0.6833 0.6586 0.3212; 0.5677 0.6588 0.0711; 0.6142 0.3928 0.8741; 0.6348 0.3926 0.6242; 0.6142 0.3928 0.3741; 0.6348 0.3926 0.1242; 0.6833 0.1586 0.8212; 0.5677 0.1588 0.5711; 0.6833 0.1586 0.3212; 0.5677 0.1588 0.0711; 0.3642 0.8572 0.8741; 0.3848 0.8574 0.6241; 0.3642 0.8572 0.3741; 0.3848 0.8574 0.1241; 0.4334 0.5914 0.8214; 0.3178 0.5912 0.5711; 0.4334 0.5914 0.3214; 0.3178 0.5912 0.0711; 0.3642 0.3572 0.8741; 0.3848 0.3574 0.6241; 0.3642 0.3572 0.3741; 0.3848 0.3574 0.1241; 0.4334 0.0914 0.8214; 0.3178 0.0912 0.5711; 0.4334 0.0914 0.3214; 0.3178 0.0912 0.0711; 0.1142 0.8928 0.8741; 0.1348 0.8926 0.6242; 0.1142 0.8928 0.3741; 0.1348 0.8926 0.1242; 0.1833 0.6586 0.8212; 0.0677 0.6588 0.5711; 0.1833 0.6586 0.3212; 0.0677 0.6588 0.0711; 0.1142 0.3928 0.8741; 0.1348 0.3926 0.6242; 0.1142 0.3928 0.3741; 0.1348 0.3926 0.1242; 0.1833 0.1586 0.8212; 0.0677 0.1588 0.5711; 0.1833 0.1586 0.3212; 0.0677 0.1588 0.0711"}}, "run_times": ["one phase's search with PET-MAD, and its r²SCAN+rVV10 relaxations in our DFT code, 3 runs (96 atoms): 53 to 91 s each on 4 vCPUs (AMD EPYC).", "one phase's r²SCAN+rVV10 relaxations in our DFT code as a clamped film, with starts and steps from PET-MAD, 3 runs (96 atoms): 129 to 493 s each on 8 vCPUs (AMD EPYC, Intel Xeon).", "r²SCAN+rVV10 relaxations and responses to fields and strains, for 3 phases, in our DFT code (96 atoms): 2,765 s on 16 vCPUs (AMD EPYC).", "the phases relaxed again in r²SCAN, in our DFT code, with steps from PET-MAD (96 atoms): 197 s on 8 vCPUs (Intel Xeon).", "r²SCAN relaxations and responses to fields and strains, for 3 phases, in our DFT code (96 atoms): 2,495 s on 16 vCPUs (Intel Xeon).", "the phases relaxed again in PBEsol, in our DFT code, with steps from PET-MAD (96 atoms): 242 s on 8 vCPUs (Intel Xeon).", "PBEsol relaxations and responses to fields and strains, for 3 phases, in our DFT code (96 atoms): 2,249 s on 16 vCPUs (AMD EPYC).", "the phases relaxed again in LDA, in our DFT code, with steps from PET-MAD (96 atoms): 117 s on 8 vCPUs (Intel Xeon).", "LDA relaxations and responses to fields and strains, for 3 phases, in our DFT code (96 atoms): 1,794 s on 16 vCPUs (Intel Xeon).", "HSE06 single points in our DFT code, with a search for lower electronic states (96 atoms): 1,777 s on 16 vCPUs (Intel Xeon)."]}